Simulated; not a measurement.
{"material": "amorphous SiO₂/largely crystalline HfO₂ with an oxide layer of 75% Be and 25% In", "family": "dipole layers between amorphous silica and largely crystalline hafnia", "design": {"dopant": "In", "codopant": "Be", "share": 75}, "added_cations_1e14_per_cm2": {"Be": 5.44, "In": 1.81}, "method": "Learned potentials made this structure. NEP89 quenched the two films, and PET-MAD relaxed them, and then, with every mass set to 25 u, melted the middle of the stack at 5000 K, held it at 3200 K for 4.5 ps, cooled it to 1400 K in 9 ps and then to 100 K, and relaxed it. r²SCAN at 500 eV (PAW, Γ point, dipole correction) then relaxed it for up to 12 steps, towards 0.12 eV/Å. Atoms tagged 0 stayed where the potentials put them, and those tagged 2 moved as one body. The undoped stacks' and crystalline oxides' values were calculated beforehand in the DFT code, with the same PAW files. A threshold shift is the vacuum step of a blank, which is the same stack with a layer of HfO₂, less this stack's.", "check_against_measurements": "This method missed its check: for six elements, differences between mean shifts were 0.32 V off, where 0.25 was allowed and predicting no change gives 0.44. That supports a large change's direction, and not its size. The other quantities are unchecked. No measured shift was compared for Be. No measured shift was compared for In.", "limits": "There is no silicon channel, gate metal or fixed charge, and the layer was put at the interface by hand. The potentials have no explicit long-range electrostatics. PET-MAD's energies favour large dipoles more than r²SCAN's do, so it probably exaggerates differences between layers. The slab's free faces can set its gap. The melt's height is fixed by an assumed volume for each oxide, which the added thickness mostly repeats.", "note": "This is one small glass. Its step scatters from glass to glass by 0.6 to 1.2 V, depending on the layer, so only the mean of many is a prediction. A state's shares are as the DFT code divides it among the atoms, and another division would give other shares.", "zero_of_the_shifts": "The blank only adds HfO₂ to HfO₂, which should shift nothing, yet its vacuum step lies 0.26 ± 0.05 V from that of the stack with no layer, for an unknown cause. So the zero of these shifts is unsure by about that much, and those from the blank were mostly more negative than the measured ones.", "threshold_shift_of_all_cells_V": {"mean": 0.143, "standard_error": 0.076, "cells": 128, "mean_from_the_stack_with_no_layer": 0.407}, "r2SCAN": {"vacuum_step_hafnia_less_silica_eV": -1.888, "slab_gap_eV": 2.99, "highest_filled_state_shares": {"O": 0.93, "Si": 0.07, "Hf": 0.0, "Be": 0.0, "In": 0.0}, "lowest_empty_state_shares": {"O": 0.39, "Si": 0.0, "Hf": 0.61, "Be": 0.0, "In": 0.0}, "threshold_shift_V": 0.261, "largest_force_left_eV_per_angstrom": 0.113, "dopants": {"Be": {"effective_coordination_number": 3.03, "oxygen_bond_angstrom": 1.591, "share_of_its_oxygens_on_Si": 0.33, "share_of_its_oxygens_on_Hf": 0.78}, "In": {"effective_coordination_number": 4.58, "oxygen_bond_angstrom": 2.114, "share_of_its_oxygens_on_Si": 0.3, "share_of_its_oxygens_on_Hf": 0.6}}, "Si_O_Si_bridges": 41, "oxygens_on_one_Si": 13, "O_O_bonds": 0}, "structure_from_the_learned_potentials": {"cell_angstrom": [10.5, 10.5, 28.0], "elements": "O O O Si O Si Si Si O O O O O O Si O Si Si O O O O O O Si O Si O O Si Si Si O Si O O O Si Si O O O O O O O O Si O O O Si O Si O O O O O O Si O Si O Si O Si O Si O Si O O O O O O O Hf O O O O O O Hf Hf Hf O Hf O Hf O O Hf O O O O O O O O O O Hf O O Hf O O O O Hf O Hf Hf O O O O Hf O Hf O O Hf O O O Hf Hf O O Hf Hf Hf Hf O Hf Hf O O Hf Be O In O O O Be Be O Be Be In Be O O O O", "tags": "10100011111111100111100011000101010111110011101110101110000000100111000011211211212212221111122212121121122211221111222221211221111121222221222111111111111111111", "positions_angstrom": [[6.024, 7.637, 11.419], [4.009, 0.845, 5.749], [5.586, 6.222, 14.294], [4.506, 9.771, 5.864], [3.148, 3.468, 6.217], [2.521, 4.906, 6.813], [3.148, 4.996, 9.756], [8.81, 2.994, 9.194], [5.028, 9.689, 12.677], [9.743, 5.731, 10.726], [10.314, 9.623, 12.459], [8.79, 7.556, 12.61], [1.605, 5.14, 10.128], [7.85, 4.301, 11.989], [4.186, 5.46, 14.329], [4.399, 2.02, 8.109], [7.486, 9.611, 6.056], [3.774, 1.97, 9.615], [4.104, 4.442, 13.077], [2.273, 1.972, 15.312], [7.561, 9.773, 11.904], [7.993, 0.663, 5.914], [10.472, 0.589, 6.299], [8.596, 8.468, 5.641], [6.025, 9.326, 11.491], [6.255, 5.264, 10.218], [9.773, 7.464, 6.197], [3.448, 8.718, 5.153], [9.188, 4.302, 8.327], [3.115, 1.026, 14.33], [3.411, 1.947, 6.812], [6.697, 3.886, 10.902], [0.634, 7.739, 5.308], [9.43, 4.377, 11.55], [2.069, 1.305, 7.47], [2.162, 10.362, 13.684], [1.131, 6.55, 12.295], [8.962, 8.944, 11.809], [0.75, 6.358, 10.759], [7.28, 2.998, 9.694], [2.666, 6.396, 6.105], [0.243, 10.16, 8.694], [9.166, 8.744, 10.192], [3.569, 3.478, 10.124], [10.113, 4.398, 13.028], [9.349, 5.873, 6.124], [5.816, 9.735, 9.893], [0.673, 9.727, 13.846], [0.982, 7.718, 9.918], [8.902, 1.745, 8.193], [3.288, 0.727, 10.322], [9.834, 4.478, 6.838], [3.944, 6.202, 10.479], [4.869, 3.004, 13.059], [9.707, 3.094, 10.566], [1.863, 9.152, 6.993], [10.144, 7.732, 7.774], [6.03, 9.548, 5.283], [9.42, 3.087, 6.033], [0.948, 4.583, 6.987], [9.185, 1.55, 6.592], [3.348, 5.159, 8.17], [5.483, 6.672, 10.235], [7.209, 9.273, 7.618], [2.166, 7.961, 5.879], [5.987, 2.888, 14.227], [10.376, 8.621, 9.134], [5.63, 2.935, 11.621], [1.078, 0.036, 7.355], [4.611, 9.432, 7.462], [5.838, 8.989, 8.416], [5.655, 7.423, 8.805], [8.59, 5.977, 17.54], [5.336, 2.662, 17.136], [1.655, 4.354, 22.794], [2.755, 1.123, 18.224], [6.05, 9.522, 17.076], [4.094, 0.845, 22.844], [9.584, 0.437, 16.669], [0.297, 4.339, 19.01], [1.69, 2.608, 20.838], [9.151, 6.028, 14.752], [1.654, 0.854, 22.791], [6.907, 7.849, 22.795], [0.51, 0.843, 19.288], [5.532, 4.349, 21.321], [0.284, 4.351, 21.319], [8.2, 6.098, 22.419], [7.979, 3.268, 17.821], [4.539, 4.54, 17.542], [0.765, 7.805, 19.157], [1.707, 5.934, 18.664], [3.963, 8.394, 15.25], [4.097, 4.347, 22.845], [5.532, 0.847, 21.322], [9.345, 0.85, 22.847], [8.585, 8.99, 16.444], [1.692, 9.599, 20.837], [1.084, 8.196, 14.479], [9.348, 4.349, 22.845], [4.396, 0.38, 15.166], [6.014, 4.384, 19.19], [9.663, 2.602, 21.029], [3.752, 1.87, 13.112], [3.407, 6.457, 17.827], [8.198, 9.597, 22.42], [9.668, 9.602, 21.031], [4.415, 2.597, 21.032], [7.137, 9.725, 18.809], [0.465, 9.506, 17.27], [6.942, 6.1, 20.836], [9.666, 6.1, 21.026], [3.489, 9.19, 17.975], [9.672, 4.393, 16.921], [0.524, 6.224, 17.068], [7.049, 6.31, 18.777], [8.197, 2.599, 22.422], [4.417, 9.596, 21.029], [6.943, 9.594, 20.838], [6.907, 4.351, 22.792], [1.656, 7.848, 22.788], [1.774, 9.784, 18.734], [1.693, 6.096, 20.833], [0.655, 6.073, 14.109], [8.576, 3.627, 15.326], [4.417, 6.097, 21.029], [0.281, 0.853, 21.322], [0.221, 2.403, 16.972], [8.365, 7.967, 19.025], [2.821, 4.067, 18.513], [9.729, 7.788, 17.564], [1.441, 2.527, 18.697], [9.348, 7.848, 22.841], [5.769, 7.853, 19.158], [0.284, 7.848, 21.317], [5.535, 7.847, 21.322], [2.948, 6.096, 22.417], [2.947, 2.599, 22.42], [4.097, 7.846, 22.845], [4.681, 7.902, 17.03], [2.948, 9.596, 22.419], [6.94, 2.598, 20.839], [6.904, 0.848, 22.792], [6.953, 2.59, 15.904], [7.056, 3.128, 19.088], [5.736, 0.695, 19.203], [7.303, 7.205, 13.91], [7.667, 0.782, 15.847], [5.852, 6.14, 17.168], [2.773, 6.339, 14.359], [2.678, 7.877, 14.632], [9.061, 4.552, 14.211], [10.331, 0.151, 14.854], [1.153, 2.874, 15.631], [5.087, 9.5, 14.251], [4.562, 0.656, 17.341], [7.209, 9.649, 15.855], [0.687, 4.324, 15.387], [4.053, 4.596, 15.692], [6.535, 8.945, 14.683], [8.582, 0.404, 18.417]]}, "structure_after_r2SCAN": {"cell_angstrom": [10.5, 10.5, 28.0], "elements": "O O O Si O Si Si Si O O O O O O Si O Si Si O O O O O O Si O Si O O Si Si Si O Si O O O Si Si O O O O O O O O Si O O O Si O Si O O O O O O Si O Si O Si O Si O Si O Si O O O O O O O Hf O O O O O O Hf Hf Hf O Hf O Hf O O Hf O O O O O O O O O O Hf O O Hf O O O O Hf O Hf Hf O O O O Hf O Hf O O Hf O O O Hf Hf O O Hf Hf Hf Hf O Hf Hf O O Hf Be O In O O O Be Be O Be Be In Be O O O O", "tags": "10100011111111100111100011000101010111110011101110101110000000100111000011211211212212221111122212121121122211221111222221211221111121222221222111111111111111111", "positions_angstrom": [[5.995, 7.659, 11.415], [4.009, 0.845, 5.749], [5.475, 6.253, 14.09], [4.506, 9.771, 5.864], [3.148, 3.468, 6.217], [2.521, 4.906, 6.813], [3.12, 4.987, 9.748], [8.806, 2.994, 9.186], [4.965, 9.744, 12.612], [9.71, 5.762, 10.682], [10.271, 9.672, 12.353], [8.795, 7.588, 12.652], [1.576, 5.17, 10.092], [7.844, 4.305, 11.975], [4.059, 5.533, 14.209], [4.399, 2.02, 8.109], [7.486, 9.611, 6.056], [3.726, 1.947, 9.594], [3.908, 4.493, 12.975], [2.172, 2.068, 15.184], [7.524, 9.767, 11.891], [7.993, 0.663, 5.914], [10.472, 0.589, 6.299], [8.596, 8.468, 5.641], [5.984, 9.35, 11.462], [6.29, 5.301, 10.2], [9.773, 7.464, 6.197], [3.448, 8.718, 5.153], [9.188, 4.302, 8.327], [3.024, 1.108, 14.224], [3.411, 1.947, 6.812], [6.688, 3.912, 10.877], [0.634, 7.739, 5.308], [9.419, 4.405, 11.505], [2.069, 1.305, 7.47], [2.085, 10.43, 13.591], [1.099, 6.595, 12.252], [8.924, 8.947, 11.768], [0.724, 6.384, 10.722], [7.276, 3.008, 9.687], [2.666, 6.396, 6.105], [0.243, 10.16, 8.694], [9.115, 8.713, 10.158], [3.468, 3.447, 10.107], [10.083, 4.475, 12.984], [9.349, 5.873, 6.124], [5.814, 9.754, 9.871], [0.596, 9.807, 13.751], [0.974, 7.752, 9.906], [8.902, 1.745, 8.193], [3.297, 0.679, 10.292], [9.834, 4.478, 6.838], [3.947, 6.168, 10.48], [4.735, 3.092, 12.962], [9.702, 3.104, 10.557], [1.863, 9.152, 6.993], [10.144, 7.732, 7.774], [6.03, 9.548, 5.283], [9.42, 3.087, 6.033], [0.948, 4.583, 6.987], [9.185, 1.55, 6.592], [3.348, 5.159, 8.17], [5.469, 6.679, 10.23], [7.209, 9.273, 7.618], [2.166, 7.961, 5.879], [5.828, 3.029, 14.152], [10.354, 8.631, 9.123], [5.567, 3.014, 11.567], [1.078, 0.036, 7.355], [4.611, 9.432, 7.462], [5.838, 8.989, 8.416], [5.655, 7.423, 8.805], [8.52, 6.129, 17.504], [5.243, 2.82, 17.059], [1.538, 4.538, 22.672], [2.629, 1.298, 18.111], [5.941, 9.692, 16.978], [3.977, 1.028, 22.722], [9.47, 0.606, 16.514], [0.184, 4.52, 18.88], [1.573, 2.791, 20.715], [9.022, 5.994, 14.777], [1.537, 1.038, 22.668], [6.79, 8.032, 22.673], [0.395, 1.023, 19.175], [5.415, 4.532, 21.199], [0.167, 4.534, 21.196], [8.083, 6.281, 22.296], [7.847, 3.432, 17.662], [4.427, 4.707, 17.432], [0.64, 7.976, 19.04], [1.582, 6.102, 18.518], [3.841, 8.486, 15.143], [3.98, 4.53, 22.723], [5.414, 1.03, 21.2], [9.228, 1.033, 22.724], [8.474, 9.117, 16.314], [1.575, 9.782, 20.714], [0.979, 8.292, 14.409], [9.231, 4.532, 22.722], [4.298, 0.48, 15.072], [5.9, 4.563, 19.068], [9.546, 2.785, 20.906], [3.661, 1.92, 12.986], [3.31, 6.614, 17.726], [8.081, 9.78, 22.298], [9.551, 9.786, 20.909], [4.298, 2.78, 20.909], [7.028, 9.909, 18.689], [0.334, 9.692, 17.165], [6.825, 6.283, 20.713], [9.549, 6.283, 20.903], [3.36, 9.371, 17.852], [9.525, 4.563, 16.727], [0.436, 6.428, 16.908], [6.938, 6.491, 18.658], [8.08, 2.782, 22.299], [4.3, 9.779, 20.906], [6.826, 9.777, 20.715], [6.79, 4.534, 22.669], [1.539, 8.031, 22.666], [1.646, 9.963, 18.615], [1.576, 6.279, 20.71], [0.546, 6.162, 14.055], [8.509, 3.608, 15.161], [4.3, 6.28, 20.906], [0.164, 1.036, 21.199], [0.106, 2.53, 16.841], [8.238, 8.157, 18.905], [2.697, 4.24, 18.378], [9.623, 7.961, 17.455], [1.313, 2.705, 18.569], [9.231, 8.031, 22.719], [5.641, 8.028, 19.044], [0.167, 8.032, 21.194], [5.418, 8.03, 21.199], [2.831, 6.28, 22.295], [2.83, 2.782, 22.298], [3.98, 8.03, 22.723], [4.57, 8.071, 16.936], [2.831, 9.779, 22.297], [6.823, 2.781, 20.716], [6.787, 1.031, 22.669], [6.838, 2.691, 15.783], [6.897, 3.283, 18.91], [5.631, 0.889, 19.088], [7.2, 7.256, 13.843], [7.535, 0.883, 15.691], [5.757, 6.313, 17.039], [2.66, 6.422, 14.288], [2.563, 7.955, 14.537], [8.942, 4.579, 14.072], [10.233, 0.248, 14.721], [1.068, 2.984, 15.538], [4.972, 9.55, 14.172], [4.438, 0.832, 17.228], [7.099, 9.756, 15.745], [0.651, 4.446, 15.328], [3.952, 4.697, 15.589], [6.399, 8.961, 14.642], [8.473, 0.575, 18.268]]}, "run_times": ["melt and quench of 2 cells with the learned potential PET-MAD, 64 runs (161 atoms): 4,097 to 6,039 s each on 4 vCPUs (AMD EPYC).", "r²SCAN relaxation, 128 runs (161 atoms): 120 to 942 s each on 16 vCPUs (AMD EPYC, Intel Xeon).", "HSE06 single point, 4 runs (161 atoms): 430 to 622 s each on 16 vCPUs (AMD EPYC)."]}